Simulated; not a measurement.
{"formula": "Y2IrGa2", "space_group": "C2/m", "property": "Mössbauer parameters", "of": {"nucleus": "193Ir"}, "method": {"name": "r²SCAN", "program": "dft", "known_error": "These runs use's own PAW data, which differ from the ground state's."}, "notes": ["Spin–orbit coupling is left out, which can move the gradients at and beside Ir. In our tests it moved some heavy elements' by next to nothing, and Bi's in Bi₂Se₃ by over half."], "structure": {"cell": {"a": 10.854, "b": 4.243, "c": 10.328, "beta": 117.43}, "sites": [["Y", "4i", 0.0048, 0, 0.3293], ["Y", "4i", 0.1871, 0, 0.1192], ["Ir", "4i", 0.2755, 0, 0.647], ["Ga", "4i", 0.3543, 0, 0.445], ["Ga", "4i", 0.4819, 0, 0.1157]], "relaxed_in": "r²SCAN", "starting_structure": "a calculated one from the Alexandria database"}, "values": {"sites": {"Ir": {"isomer_shift_mm_per_s": 0.66, "quadrupole_splitting_mm_per_s": -3.26, "Vzz_1e21_V_per_m2": -20.7, "asymmetry": 0.38, "Vzz_axis": "at 60° to its shortest bond (to Ga)"}}}, "ground_state": {"method": "r²SCAN", "program": "dft", "energy_above_hull_meV_per_atom": 12, "magnetic_order": "none"}, "notes_on_the_results": {"notes": ["The parameters are for atoms at rest. Velocities are for the γ ray of 73 keV. The splitting has the sign of eQVzz, for the ground level's tabulated quadrupole moment Q of +751 mb (Stone, IAEA, INDC(NDS)-0833, 2021).", "By Löwdin's projections in the DFT code, Ir's d orbitals hold 8.08 electrons, and dxy + dx²−y² − (dxz + dyz)/2 − dz² is 0.00, with z along the axis of Vzz. These counts move charge from anions to cations, so they compare only between sites with like neighbours, and to about 0.03 electron. A positive imbalance makes Vzz more positive, but uneven p orbitals, which aren't counted, often outweigh it.", "The isomer shift is against Ir metal, from the density at the nucleus by a straight line that is fitted to the measured shifts of 7 sites. So few sites make the known error itself unsure, and five of them are complex ions, which we calculated in salts of our own choice."]}, "run_times": {"this_property": ["r²SCAN single point with electric field gradients (10 atoms, 2,304 k-points): 1.8 min on 16 vCPUs (Intel Xeon).", "r²SCAN single point with electric field gradients on a coarser k-mesh as a check (10 atoms, 960 k-points): 2.9 min on 4 vCPUs (Intel Xeon).", "r²SCAN single point (10 atoms, 480 k-points): 17 s on 16 vCPUs (AMD EPYC).", "Together these used 45 vCPU-minutes."]}}